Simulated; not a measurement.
{"material": "amorphous SiO₂/largely crystalline HfO₂ with an oxide layer of 50% Ra and 50% Th", "family": "dipole layers between amorphous silica and largely crystalline hafnia", "design": {"dopant": "Ra", "codopant": "Th", "share": 50}, "added_cations_1e14_per_cm2": {"Ra": 3.63, "Th": 3.63}, "method": "Learned potentials made this structure. NEP89 quenched the two films, and PET-MAD relaxed them, and then, with every mass set to 25 u, melted the middle of the stack at 5000 K, held it at 3200 K for 4.5 ps, cooled it to 1400 K in 9 ps and then to 100 K, and relaxed it. r²SCAN at 500 eV (PAW, Γ point, dipole correction) then relaxed it for up to 12 steps, towards 0.12 eV/Å. Atoms tagged 0 stayed where the potentials put them, and those tagged 2 moved as one body. The undoped stacks' and crystalline oxides' values were calculated beforehand in the DFT code, with the same PAW files. A threshold shift is the vacuum step of a blank, which is the same stack with a layer of HfO₂, less this stack's.", "check_against_measurements": "This method missed its check: for six elements, differences between mean shifts were 0.32 V off, where 0.25 was allowed and predicting no change gives 0.44. That supports a large change's direction, and not its size. The other quantities are unchecked. No measured shift was compared for Ra. No measured shift was compared for Th.", "limits": "There is no silicon channel, gate metal or fixed charge, and the layer was put at the interface by hand. The potentials have no explicit long-range electrostatics. PET-MAD's energies favour large dipoles more than r²SCAN's do, so it probably exaggerates differences between layers. The slab's free faces can set its gap. The melt's height is fixed by an assumed volume for each oxide, which the added thickness mostly repeats.", "note": "This is one small glass. Its step scatters from glass to glass by 0.6 to 1.2 V, depending on the layer, so only the mean of many is a prediction. A state's shares are as the DFT code divides it among the atoms, and another division would give other shares.", "zero_of_the_shifts": "The blank only adds HfO₂ to HfO₂, which should shift nothing, yet its vacuum step lies 0.26 ± 0.05 V from that of the stack with no layer, for an unknown cause. So the zero of these shifts is unsure by about that much, and those from the blank were mostly more negative than the measured ones.", "threshold_shift_of_all_cells_V": {"mean": -0.759, "standard_error": 0.076, "cells": 128, "mean_from_the_stack_with_no_layer": -0.494}, "r2SCAN": {"vacuum_step_hafnia_less_silica_eV": -0.392, "slab_gap_eV": 4.048, "highest_filled_state_shares": {"O": 0.96, "Si": 0.0, "Hf": 0.04, "Th": 0.0, "Ra": 0.0}, "lowest_empty_state_shares": {"O": 0.57, "Si": 0.08, "Hf": 0.07, "Th": 0.22, "Ra": 0.06}, "threshold_shift_V": -0.606, "largest_force_left_eV_per_angstrom": 0.098, "dopants": {"Ra": {"effective_coordination_number": 6.86, "oxygen_bond_angstrom": 2.905, "share_of_its_oxygens_on_Si": 0.28, "share_of_its_oxygens_on_Hf": 0.76}, "Th": {"effective_coordination_number": 4.79, "oxygen_bond_angstrom": 2.288, "share_of_its_oxygens_on_Si": 0.68, "share_of_its_oxygens_on_Hf": 0.32}}, "Si_O_Si_bridges": 41, "oxygens_on_one_Si": 14, "O_O_bonds": 0}, "structure_from_the_learned_potentials": {"cell_angstrom": [10.5, 10.5, 30.0], "elements": "O O Si Si Si Si O Si O O O Si O O O O O O O O Si Si Si Si O O O O O O O Si O O O O O O Si O Si O O O Si Si Si Si O O Si Si Si O O O Si O O O O O O Si Si Si O O O O O O Hf O O O Hf O Hf O O Hf Hf O Hf O O O O Hf O Hf Hf O O O O O O O O O O O O O O O O Hf O O Hf Hf O Hf O O O O Hf Hf Hf O Hf Hf Hf Hf O O O O O O Hf O O O O Hf Hf O O Hf O Th Th Th Ra O O O Th Ra O O Ra O O O O Ra O O", "tags": "01000011111001110101001001000010001001101101101111101111101100010011000011211122222122212221112211222121211111121222211212121221121122211211212111111111111111111111", "positions_angstrom": [[1.488, 1.186, 6.987], [3.274, 0.79, 13.39], [5.208, 3.607, 6.331], [2.001, 6.512, 8.552], [0.108, 1.765, 7.682], [2.524, 10.424, 6.761], [8.942, 2.176, 11.438], [7.42, 1.553, 11.5], [3.361, 2.97, 12.054], [1.624, 2.877, 13.954], [7.298, 0.616, 12.81], [10.142, 4.735, 7.982], [2.964, 9.984, 8.28], [9.419, 9.499, 10.724], [4.301, 9.442, 10.259], [1.076, 1.278, 11.836], [0.076, 7.246, 5.188], [8.988, 6.781, 13.56], [6.92, 10.474, 6.2], [5.17, 6.994, 10.266], [5.449, 0.636, 6.534], [6.545, 5.991, 6.473], [4.482, 2.802, 10.885], [3.738, 6.014, 6.196], [5.057, 3.62, 7.948], [7.898, 6.577, 10.234], [7.717, 6.801, 5.717], [5.443, 2.107, 5.854], [2.614, 6.814, 5.364], [1.752, 9.341, 5.829], [2.515, 7.287, 9.881], [5.653, 4.68, 9.011], [9.348, 0.839, 7.172], [1.266, 7.563, 7.556], [6.929, 8.835, 10.899], [9.539, 5.99, 7.161], [3.376, 6.123, 7.781], [3.6, 7.903, 12.173], [8.216, 4.981, 10.377], [9.103, 8.836, 6.302], [6.623, 7.267, 10.96], [0.176, 1.812, 9.34], [10.342, 3.314, 7.201], [7.362, 0.71, 10.125], [7.753, 5.798, 13.185], [9.23, 7.217, 6.117], [2.286, 1.939, 12.789], [3.01, 7.7, 13.682], [6.544, 6.645, 12.464], [6.904, 4.17, 9.939], [0.027, 2.238, 10.931], [4.172, 0.146, 9.159], [3.834, 7.902, 10.589], [9.31, 4.487, 9.341], [0.705, 6.717, 12.128], [6.924, 8.963, 14.97], [8.381, 9.322, 15.686], [7.96, 9.428, 8.397], [0.514, 3.702, 11.403], [5.93, 2.349, 11.598], [6.523, 4.466, 5.905], [3.907, 4.44, 5.768], [3.986, 0.092, 6.014], [8.005, 9.724, 9.992], [1.427, 7.761, 5.939], [8.323, 10.082, 6.97], [8.49, 4.828, 11.999], [3.945, 1.532, 9.992], [5.176, 6.732, 6.006], [1.083, 5.178, 8.592], [6.45, 5.825, 8.124], [5.37, 0.556, 8.153], [9.2, 9.49, 18.747], [5.981, 9.417, 17.399], [7.553, 4.284, 22.99], [2.164, 3.653, 16.96], [5.401, 7.976, 16.189], [2.094, 1.125, 18.948], [7.554, 8.065, 24.369], [0.558, 6.818, 22.788], [4.053, 4.29, 23.0], [5.804, 5.401, 23.273], [4.052, 8.068, 24.375], [7.686, 0.384, 18.867], [5.804, 0.156, 23.282], [0.554, 4.289, 22.999], [9.303, 1.519, 24.762], [5.199, 2.873, 20.539], [2.302, 1.524, 24.769], [4.053, 2.82, 24.393], [5.804, 1.521, 24.759], [0.598, 6.584, 20.624], [1.662, 9.654, 19.561], [2.707, 2.979, 20.419], [2.304, 9.216, 24.806], [2.303, 3.968, 24.812], [2.697, 6.17, 14.179], [8.371, 0.338, 16.296], [9.3, 3.964, 24.811], [0.556, 9.543, 22.989], [4.046, 1.571, 22.806], [0.608, 9.634, 17.796], [2.302, 6.774, 24.753], [5.604, 0.173, 21.084], [7.552, 1.566, 22.804], [0.845, 5.881, 18.714], [3.718, 5.259, 19.007], [5.931, 5.374, 21.16], [2.274, 7.795, 20.245], [7.448, 6.61, 20.453], [8.711, 8.343, 16.991], [4.042, 6.819, 22.789], [3.808, 7.348, 19.091], [0.555, 8.066, 24.374], [5.806, 9.212, 24.801], [2.304, 0.162, 23.287], [7.554, 9.539, 22.983], [2.3, 0.294, 21.212], [7.331, 3.005, 17.183], [4.052, 9.543, 22.99], [1.826, 4.179, 18.763], [0.553, 2.819, 24.394], [4.021, 1.246, 20.184], [9.305, 6.769, 24.741], [0.93, 1.845, 20.634], [9.304, 5.4, 23.273], [2.303, 5.406, 23.278], [6.05, 9.61, 19.453], [9.265, 5.746, 21.122], [5.807, 3.966, 24.812], [5.639, 7.562, 19.712], [7.826, 8.559, 19.952], [5.802, 6.772, 24.74], [0.555, 1.571, 22.807], [7.553, 2.817, 24.39], [2.191, 5.333, 21.179], [10.222, 0.373, 20.106], [9.302, 9.209, 24.799], [3.637, 7.553, 17.142], [6.62, 1.13, 17.109], [9.305, 0.156, 23.282], [9.63, 9.263, 14.66], [7.552, 6.813, 22.785], [4.134, 4.471, 20.821], [1.698, 8.623, 13.913], [8.044, 5.064, 16.598], [5.369, 10.479, 13.652], [10.273, 8.581, 12.612], [0.915, 7.333, 16.357], [7.81, 5.567, 18.824], [4.514, 4.281, 10.183], [5.206, 1.169, 18.541], [0.402, 4.915, 13.255], [4.21, 4.156, 15.28], [4.279, 8.424, 14.527], [3.82, 9.513, 19.3], [7.748, 2.884, 20.241], [0.154, 3.225, 19.453], [6.052, 6.169, 16.392], [7.237, 4.868, 14.369], [5.527, 1.206, 15.384], [0.756, 1.474, 16.297], [10.408, 8.331, 19.921], [10.031, 4.971, 15.464]]}, "structure_after_r2SCAN": {"cell_angstrom": [10.5, 10.5, 30.0], "elements": "O O Si Si Si Si O Si O O O Si O O O O O O O O Si Si Si Si O O O O O O O Si O O O O O O Si O Si O O O Si Si Si Si O O Si Si Si O O O Si O O O O O O Si Si Si O O O O O O Hf O O O Hf O Hf O O Hf Hf O Hf O O O O Hf O Hf Hf O O O O O O O O O O O O O O O O Hf O O Hf Hf O Hf O O O O Hf Hf Hf O Hf Hf Hf Hf O O O O O O Hf O O O O Hf Hf O O Hf O Th Th Th Ra O O O Th Ra O O Ra O O O O Ra O O", "tags": "01000011111001110101001001000010001001101101101111101111101100010011000011211122222122212221112211222121211111121222211212121221121122211211212111111111111111111111", "positions_angstrom": [[1.488, 1.186, 6.987], [3.222, 0.75, 13.204], [5.208, 3.607, 6.331], [2.001, 6.512, 8.552], [0.108, 1.765, 7.682], [2.524, 10.424, 6.761], [8.889, 2.24, 11.359], [7.383, 1.603, 11.452], [3.298, 3.002, 11.998], [1.594, 2.859, 13.903], [7.302, 0.647, 12.736], [10.142, 4.735, 7.982], [2.964, 9.984, 8.28], [9.435, 9.676, 10.634], [4.321, 9.452, 10.256], [1.017, 1.295, 11.78], [0.076, 7.246, 5.188], [8.892, 6.818, 13.626], [6.92, 10.474, 6.2], [5.217, 7.033, 10.16], [5.449, 0.636, 6.534], [6.545, 5.991, 6.473], [4.432, 2.824, 10.858], [3.738, 6.014, 6.196], [5.057, 3.62, 7.948], [7.941, 6.608, 10.172], [7.717, 6.801, 5.717], [5.443, 2.107, 5.854], [2.614, 6.814, 5.364], [1.752, 9.341, 5.829], [2.536, 7.307, 9.848], [5.653, 4.68, 9.011], [9.348, 0.839, 7.172], [1.266, 7.563, 7.556], [6.979, 8.871, 10.881], [9.539, 5.99, 7.161], [3.376, 6.123, 7.781], [3.635, 7.828, 12.107], [8.228, 5.009, 10.37], [9.103, 8.836, 6.302], [6.66, 7.304, 10.883], [0.158, 1.825, 9.318], [10.342, 3.314, 7.201], [7.289, 0.769, 10.064], [7.711, 5.821, 13.153], [9.23, 7.217, 6.117], [2.237, 1.939, 12.725], [2.922, 7.726, 13.569], [6.544, 6.682, 12.372], [6.899, 4.205, 9.95], [-0.013, 2.276, 10.902], [4.172, 0.146, 9.159], [3.87, 7.898, 10.539], [9.288, 4.479, 9.314], [0.51, 6.734, 11.984], [6.787, 9.094, 14.85], [8.25, 9.426, 15.568], [7.96, 9.428, 8.397], [0.482, 3.732, 11.359], [5.877, 2.37, 11.558], [6.523, 4.466, 5.905], [3.907, 4.44, 5.768], [3.986, 0.092, 6.014], [7.997, 9.813, 9.967], [1.427, 7.761, 5.939], [8.323, 10.082, 6.97], [8.474, 4.87, 11.983], [3.92, 1.541, 9.962], [5.176, 6.732, 6.006], [1.083, 5.178, 8.592], [6.45, 5.825, 8.124], [5.37, 0.556, 8.153], [8.996, 9.76, 18.535], [5.84, 9.615, 17.244], [7.353, 4.606, 22.786], [2.11, 3.974, 16.82], [5.225, 8.12, 16.117], [1.894, 1.379, 18.739], [7.354, 8.387, 24.165], [0.358, 7.14, 22.584], [3.853, 4.612, 22.796], [5.604, 5.723, 23.07], [3.852, 8.39, 24.171], [7.478, 0.646, 18.739], [5.604, 0.479, 23.078], [0.354, 4.611, 22.796], [9.103, 1.841, 24.558], [5.002, 3.132, 20.243], [2.102, 1.846, 24.565], [3.853, 3.142, 24.189], [5.604, 1.843, 24.556], [0.389, 6.897, 20.428], [1.442, 9.925, 19.378], [2.497, 3.26, 20.195], [2.104, 9.538, 24.602], [2.103, 4.291, 24.609], [2.554, 6.217, 14.054], [8.258, 0.408, 16.276], [9.1, 4.286, 24.607], [0.356, 9.865, 22.786], [3.846, 1.893, 22.602], [0.41, 9.867, 17.624], [2.102, 7.096, 24.549], [5.378, 0.461, 20.886], [7.352, 1.888, 22.6], [0.657, 6.215, 18.517], [3.554, 5.554, 18.87], [5.724, 5.642, 20.973], [2.058, 8.1, 20.13], [7.241, 6.849, 20.248], [8.562, 8.403, 16.831], [3.841, 7.141, 22.585], [3.594, 7.63, 18.995], [0.355, 8.388, 24.17], [5.606, 9.534, 24.597], [2.104, 0.484, 23.083], [7.354, 9.861, 22.779], [2.09, 0.606, 21.012], [7.152, 3.211, 16.988], [3.852, 9.865, 22.786], [1.675, 4.526, 18.571], [0.353, 3.141, 24.19], [3.822, 1.509, 19.927], [9.105, 7.091, 24.537], [0.733, 2.137, 20.376], [9.103, 5.722, 23.069], [2.103, 5.728, 23.074], [5.861, 9.864, 19.286], [9.071, 6.038, 20.934], [5.606, 4.288, 24.608], [5.431, 7.83, 19.571], [7.638, 8.775, 19.702], [5.602, 7.094, 24.536], [0.355, 1.893, 22.603], [7.353, 3.139, 24.186], [1.98, 5.617, 20.978], [9.995, 0.684, 19.876], [9.102, 9.532, 24.595], [3.458, 7.804, 17.042], [6.473, 1.325, 16.93], [9.105, 0.478, 23.079], [9.484, 9.4, 14.526], [7.352, 7.135, 22.582], [3.952, 4.699, 20.634], [1.604, 8.648, 13.687], [7.925, 5.264, 16.46], [5.309, 10.513, 13.527], [10.129, 8.599, 12.526], [0.739, 7.599, 16.191], [7.61, 5.76, 18.667], [4.492, 4.308, 10.158], [5.009, 1.373, 18.293], [0.46, 4.956, 13.246], [4.219, 4.196, 15.185], [4.149, 8.471, 14.424], [3.612, 9.777, 19.116], [7.563, 3.144, 20.039], [-0.004, 3.468, 19.105], [5.92, 6.334, 16.257], [7.088, 4.894, 14.282], [5.438, 1.37, 15.184], [0.457, 1.891, 16.311], [10.194, 8.654, 19.789], [9.924, 4.858, 15.334]]}, "run_times": ["melt and quench of 2 cells with the learned potential PET-MAD, 64 runs (164 atoms): 2,146 to 8,077 s each on 4 vCPUs (AMD EPYC, Intel Xeon).", "r²SCAN relaxation, 128 runs (164 atoms): 296 to 2,464 s each on 16 vCPUs (AMD EPYC, Intel Xeon).", "HSE06 single point, 4 runs (164 atoms): 992 to 1,272 s each on 16 vCPUs (Intel Xeon)."]}